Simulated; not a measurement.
{"material": "amorphous Si₃N₄", "defect": "F in place of N", "method": "These results are calculated by density functional theory, in the hybrid HSE06 unless a key names another functional. The film is modelled by 6 periodic cells, with no surface, which were chosen from 32 for a low energy, a wide gap and few dangling bonds. First learned NEP potentials quenched them from the melt at about 20 K/ps and a chosen density, with springs against gas molecules, and the learned PET-MAD-S 1.6 annealed those. r²SCAN then aged each by keeping whichever of over 100 local disturbances lowered it, and r²SCAN+rVV10 relaxed it to zero stress. Plain r²SCAN then relaxed its atoms once more. Each site is a random N atom of a cell. The film only relaxes about the defect, and isn't melted or annealed with it, so an impurity that was there during growth may be bonded otherwise. Our plane-wave PAW DFT code relaxed each charge at fixed volume and spin, first in r²SCAN (500 eV) from distorted starts and from the neighbouring charges' structures, and then in HSE06 (450 eV) from the best of those, at Γ. Spin–orbit coupling and zero-point motion are left out. Charged cells have Kumagai and Oba's correction, and vertical levels that of Gake et al., both in our own code, with the film's dielectric constants from perturbation theory in r²SCAN, at Γ in one to three of its cells.", "known_error": "In our tests, mostly on vacancies, H and main-group guests in oxides and nitrides, a site's thermodynamic level in HSE06 moved by 0.05 eV in VASP at the same structures (root mean square), by 0.2 in a cell four times as large, and by 0.2 with 60% more starts, which moved a mean of six sites by 0.1. Most hardly moved, and a few by 1 eV or more. Those starts moved HSE06's vertical levels by 0.4 eV, and formation energies in both HSE06 and r²SCAN by 0.2, apart from two sites in Si₃N₄. Where we compared them, HSE06's gaps of such cells lay from about 1.5 eV under measured ones (SiO₂ and AlN) to about 1 over (Nb₂O₅), so whether a level near an edge is in a real film's gap isn't settled.", "check_against_measurements": "We found no measured level of an identified defect in an amorphous nitride. In HSE06, eleven vertical levels in amorphous oxides were 0.9 eV from measured absorption, photoemission and detrapping energies (root mean square), which misses our bar of 0.6, though an absorption also has the attraction that these leave out. The error in a change was 1.2 eV, against 2.1 for predicting none. HSE06's thermodynamic levels in two silicate glasses failed against redox potentials in melts: under 80% of pairs were in order, and changes were worse than predicting none. A melt compensates each charge and these cells don't, and the errors follow the defect's charge, by about 1 eV for each unit.", "warnings": ["Some of these results are doubtful; see the notes after them."], "definitions": "A level is the Fermi level at which two relaxed charges are equal in energy, whatever barrier lies between them. A vertical level keeps the atoms of its first charge, and has no attraction between electron and hole. Each method's edges are its own highest filled and lowest empty levels of the same cell with nothing added. They can be tail states, and they and the film's own traps can lie on the miscoordinated atoms that a fast quench leaves. U is the level at which a charge gains an electron less that at which it loses one. It is given only at sites where every carrier is on or beside the defect, so its mean needn't be the difference of the mean levels. A carrier counts as spread if under about half of it lies in a sphere of 15 atoms' volume. So small a cell can't hold a shallow, hydrogen-like state. A state with no unpaired electron is spin-restricted. Each method has its own state of each charge, which is the lowest that it found, except that one with a spread carrier has to be 0.7 eV lower to count, and one with a carrier trapped elsewhere 0.5 eV. Charges that weren't tried can be lower, as the film itself can trap further carriers. A bond is any contact within 0.45 Å of the covalent radii's sum that no third atom bridges at over 80°. Formation energies have the Fermi level at the method's own valence edge, and exchange atoms with F₂ molecules and N₂ molecules. They leave out what the glass itself gained, where undoing the defect shows a gain. An atom's spin or share is that in its Voronoi cell.", "charges_tried": ["+2", "+1", "0", "−1"], "site": "2 of 6", "place_angstrom": [1.63, 1.11, 1.49], "bonds_of_the_N_that_was_there_in_r2scan": "Si at 1.88, Si at 1.88, Si at 1.92, Si at 1.98 Å", "the_host_cells_atoms_by_number_of_bonds_in_r2scan": {"N": {"2": 1, "3": 60, "4": 3}, "Si": {"4": 46, "5": 2}}, "structure_before_relaxing_made_from_the_r2scan_host": {"lattice_angstrom": [[10.619, -0.158, -0.106], [-0.158, 10.69, -0.141], [-0.106, -0.141, 10.479]], "positions_angstrom": {"N1": [0.55, 4.46, 7.62], "N2": [4.6, 6.64, 1.6], "N3": [0.06, 0.04, 9.48], "N4": [8.17, 7.61, 5.54], "N5": [5.01, 1.41, 7.91], "N6": [9.99, 6.92, 7.73], "N7": [3.79, 0.19, 2.84], "N8": [1.54, 6.43, 2.78], "N9": [5.34, 2.45, 2.53], "N10": [9.63, 4.79, 9.61], "N11": [8.57, 9.39, 0.23], "N12": [2.85, 2.61, 3.83], "N13": [8.96, 4.4, 1.33], "N14": [6.06, 8.9, 1.23], "N15": [9.39, 5.34, 3.94], "N16": [0.97, 1.73, 7.36], "N17": [8.9, 1.53, 7.37], "N18": [7.3, 2.91, 9.3], "N19": [1.65, 4.62, 5.12], "N20": [2.07, 8.1, 8.61], "N21": [0.48, 9.07, 1.73], "N22": [0.34, 3.34, 2.8], "N23": [2.88, 5.61, 7.9], "N24": [4.03, 3.67, 6.18], "N25": [1.42, 6.94, 6.08], "N26": [4.28, 9.87, 5.14], "N27": [3.47, 9.45, 0.34], "N28": [5.15, 1.53, 4.97], "N29": [1.36, 10.52, 4.1], "N30": [-0.05, 8.21, 4.43], "N31": [8.09, 2.64, 3.16], "N32": [10.11, 2.69, 4.92], "N33": [9.4, 1.93, 0.3], "N34": [3.03, 3.09, 8.62], "N35": [6.72, 2.96, 6.47], "N36": [8.3, 8.12, 2.8], "N37": [6.93, 7.29, 7.66], "N38": [3.98, 5.3, 3.74], "N39": [2.85, 8.22, 4.15], "N40": [4.43, 7.19, 9.51], "N41": [4.89, 9.41, 8.45], "N42": [5.58, 4.73, 8.1], "N43": [5.77, 7.71, 4.06], "N44": [2.2, 6.57, 0.4], "N45": [4.1, 1.62, 0.25], "N46": [9.72, 0.06, 5.54], "N47": [6.36, 5.55, 5.37], "N48": [7.35, 0.08, 9.34], "N49": [6.81, -0.2, 6.52], "N50": [6.74, 5.3, 2.7], "N51": [0.83, 9.57, 6.78], "N52": [9.88, 0.44, 2.74], "N53": [7.0, 0.95, 1.13], "N54": [2.98, 3.95, 1.55], "N55": [4.83, 7.48, 6.45], "N56": [7.17, 5.92, -0.07], "N57": [9.87, 6.99, 0.83], "N58": [8.34, 4.55, 7.32], "N59": [5.41, 4.22, 0.36], "N60": [8.78, 9.35, 7.65], "N61": [2.68, 0.18, 8.81], "N62": [6.59, 10.54, 3.47], "N63": [0.72, 2.88, 10.04], "Si64": [0.19, 9.79, 5.16], "Si65": [4.62, 8.1, 0.63], "Si66": [0.58, 10.62, 2.52], "Si67": [3.36, 0.32, 1.18], "Si68": [1.91, 2.86, 2.38], "Si69": [5.16, 2.37, 6.41], "Si70": [6.01, 0.01, 8.06], "Si71": [3.22, 4.07, 4.69], "Si72": [8.54, 7.73, 7.23], "Si73": [5.89, 0.03, 5.09], "Si74": [6.84, 1.52, 2.72], "Si75": [4.31, 8.19, 5.04], "Si76": [7.69, 1.59, 10.31], "Si77": [8.51, -0.06, 6.72], "Si78": [5.98, 5.63, 1.19], "Si79": [5.6, 5.83, 3.87], "Si80": [3.21, 9.35, 9.07], "Si81": [0.13, 4.29, 4.31], "Si82": [1.45, 7.29, 4.33], "Si83": [6.7, 8.83, 2.92], "Si84": [3.69, 1.57, 9.02], "Si85": [9.71, 1.98, 3.33], "Si86": [8.93, 9.93, 9.21], "Si87": [9.95, 3.58, 0.15], "Si88": [8.23, 4.39, 2.87], "Si89": [1.65, 5.39, 6.66], "Si90": [4.47, 3.08, 1.15], "Si91": [3.94, 4.32, 7.79], "Si92": [1.3, 3.11, 8.44], "Si93": [10.22, 1.64, 6.21], "Si94": [6.99, 10.07, 0.37], "Si95": [4.25, 1.71, 3.57], "Si96": [9.39, 8.5, 1.46], "Si97": [3.05, 5.73, 2.02], "Si98": [9.09, 7.19, 4.14], "Si99": [6.51, 7.19, 5.89], "Si100": [0.37, 1.46, 0.15], "Si101": [1.14, 0.17, 8.07], "Si102": [8.85, 5.76, 0.32], "Si103": [7.93, 2.86, 7.65], "Si104": [2.77, 6.66, 9.3], "Si105": [0.94, 7.31, 1.36], "Si106": [5.31, 7.75, 8.09], "Si107": [6.71, 4.64, 6.7], "Si108": [2.96, 9.94, 4.0], "Si109": [6.38, 4.36, 9.57], "Si110": [0.9, 7.96, 7.35], "Si111": [9.78, 5.19, 8.0], "F112": [1.63, 1.11, 1.49]}}, "gap_in_hse06_ev": 4.48, "gap_in_r2scan_ev": 3.59, "levels": [{"charges": "+2/+1", "above_valence_edge_in_hse06_ev": 1.43, "below_conduction_edge_in_hse06_ev": 3.05, "above_valence_edge_in_r2scan_ev": 1.2, "notes_on_hse06": ["Here a carrier lies mainly on the film's atoms beyond the defect's first neighbours at charge +1, in a trap that the film has anyway or that the defect made."]}, {"charges": "+1/0", "above_valence_edge_in_hse06_ev": 1.41, "below_conduction_edge_in_hse06_ev": 3.07, "above_valence_edge_in_r2scan_ev": 0.44, "notes_on_hse06": ["Here a carrier lies mainly on the film's atoms beyond the defect's first neighbours at charge +1, in a trap that the film has anyway or that the defect made."]}, {"charges": "0/−1", "above_valence_edge_in_hse06_ev": 3.31, "below_conduction_edge_in_hse06_ev": 1.17, "above_valence_edge_in_r2scan_ev": 2.62, "notes_on_hse06": ["Here a carrier lies mainly on the film's atoms beyond the defect's first neighbours at charge −1, in a trap that the film has anyway or that the defect made."]}, {"charges": "+2/0", "above_valence_edge_in_hse06_ev": 1.42, "below_conduction_edge_in_hse06_ev": 3.06, "above_valence_edge_in_r2scan_ev": 0.82}], "states_in_hse06": [{"charge": "+2", "unpaired_electrons": 0, "lowest_of_the_charges_tried_at_fermi_levels": "below 1.42 eV", "formation_energy_in_hse06_ev": -2.49, "formation_energy_in_r2scan_ev": -1.15, "correction_included_in_hse06_ev": 0.83, "bonds_of_the_added_F": "Si at 1.75, Si at 1.83 Å", "other_minima": [{"uncorrected_energy_over_this_in_hse06_ev": 0.19, "unpaired_electrons": 0}], "unpaired_electrons_tried_in_either_method": [0], "starts": {"HSE06": 3, "r²SCAN": 8}, "largest_force_ev_per_angstrom": 0.024, "relaxed_positions_of_atoms_that_moved_over_0.15_angstrom": {"N18": [7.16, 2.9, 9.18], "N22": [0.38, 3.61, 2.8], "N27": [3.66, 9.39, 0.31], "N31": [8.2, 2.59, 3.08], "N32": [10.24, 2.63, 4.84], "N33": [9.14, 2.03, 0.13], "N52": [10.5, 0.87, 2.07], "N54": [3.08, 4.09, 1.52], "N63": [0.67, 2.77, 10.26], "Si66": [0.75, 10.45, 2.46], "Si67": [3.73, 0.2, 1.2], "Si68": [1.99, 3.38, 2.53], "Si76": [7.46, 1.6, 10.21], "Si85": [9.9, 2.12, 3.18], "Si92": [1.24, 3.06, 8.58], "Si100": [0.0, 1.42, 0.33], "F112": [1.99, 0.38, 1.27]}}, {"charge": "+1", "unpaired_electrons": 1, "carriers": "some trapped elsewhere in the film", "formation_energy_in_hse06_ev": -1.06, "formation_energy_in_r2scan_ev": 0.04, "correction_included_in_hse06_ev": 0.27, "bonds_of_the_added_F": "Si at 1.74, Si at 1.81 Å", "atoms_with_most_spin": [{"atom": "Si68", "spin": 0.57, "from_the_added_atom_angstrom": 3.1, "bonds": "N at 1.71, N at 1.72, N at 1.75 Å"}], "other_minima": [{"uncorrected_energy_over_this_in_hse06_ev": 0.5, "unpaired_electrons": 1, "carriers": "on or beside the defect"}], "unpaired_electrons_tried_in_either_method": [1], "starts": {"HSE06": 2, "r²SCAN": 16}, "largest_force_ev_per_angstrom": 0.026, "relaxed_positions_of_atoms_that_moved_over_0.15_angstrom": {"N18": [7.16, 2.9, 9.18], "N22": [0.41, 3.58, 2.78], "N27": [3.68, 9.4, 0.3], "N31": [8.2, 2.58, 3.07], "N32": [10.25, 2.63, 4.82], "N33": [9.14, 2.04, 0.14], "N52": [10.47, 0.84, 2.05], "N54": [3.09, 4.1, 1.56], "N63": [0.65, 2.78, 10.22], "Si66": [0.75, 10.44, 2.45], "Si67": [3.7, 0.21, 1.19], "Si68": [2.0, 3.07, 2.38], "Si76": [7.47, 1.6, 10.21], "Si85": [9.91, 2.13, 3.15], "Si100": [0.01, 1.43, 0.33], "F112": [1.97, 0.23, 1.21]}}, {"charge": "0", "unpaired_electrons": 0, "carriers": "on or beside the defect", "lowest_of_the_charges_tried_at_fermi_levels": "above 1.42 eV and below 3.31 eV", "formation_energy_in_hse06_ev": 0.35, "formation_energy_in_r2scan_ev": 0.48, "bonds_of_the_added_F": "Si at 1.58 Å", "shortest_new_or_shortened_unbridged_contacts_between_the_films_cations": ["Si66–Si67 at 2.44 Å"], "other_minima": [{"uncorrected_energy_over_this_in_hse06_ev": 0.79, "unpaired_electrons": 0}], "unpaired_electrons_tried_in_either_method": [0, 2], "starts": {"HSE06": 2, "r²SCAN": 30}, "largest_force_ev_per_angstrom": 0.032, "relaxed_positions_of_atoms_that_moved_over_0.15_angstrom": {"N12": [2.93, 2.77, 3.86], "N18": [7.17, 2.9, 9.18], "N22": [0.43, 3.6, 2.79], "N27": [3.62, 9.38, 0.33], "N31": [8.23, 2.56, 3.05], "N32": [10.25, 2.6, 4.79], "N33": [9.13, 2.02, 0.13], "N38": [4.0, 5.43, 3.84], "N52": [10.5, 0.78, 1.99], "N54": [3.14, 4.16, 1.57], "N63": [0.59, 2.79, 10.13], "Si66": [1.0, 10.45, 2.23], "Si67": [3.32, 0.14, 1.29], "Si68": [2.04, 3.28, 2.49], "Si76": [7.46, 1.59, 10.21], "Si85": [9.96, 2.08, 3.1], "Si87": [9.83, 3.58, 0.05], "Si100": [0.0, 1.42, 0.33], "F112": [2.02, 1.98, 1.6]}}, {"charge": "−1", "unpaired_electrons": 1, "carriers": "some trapped elsewhere in the film", "lowest_of_the_charges_tried_at_fermi_levels": "above 3.31 eV", "formation_energy_in_hse06_ev": 3.66, "formation_energy_in_r2scan_ev": 3.11, "correction_included_in_hse06_ev": 0.2, "bonds_of_the_added_F": "Si at 1.58 Å", "shortest_new_or_shortened_unbridged_contacts_between_the_films_cations": ["Si66–Si67 at 2.45 Å"], "atoms_with_most_spin": [{"atom": "Si94", "spin": 0.53, "from_the_added_atom_angstrom": 5.8, "bonds": "N at 1.74, N at 1.75, N at 1.78, N at 2.13 Å"}], "other_minima": [{"uncorrected_energy_over_this_in_hse06_ev": 1.32, "unpaired_electrons": 1, "carriers": "on or beside the defect"}], "unpaired_electrons_tried_in_either_method": [1], "starts": {"HSE06": 2, "r²SCAN": 20}, "largest_force_ev_per_angstrom": 0.012, "relaxed_positions_of_atoms_that_moved_over_0.15_angstrom": {"N12": [2.93, 2.77, 3.85], "N14": [6.08, 8.8, 1.43], "N17": [8.89, 1.56, 7.2], "N18": [7.19, 2.91, 9.2], "N22": [0.42, 3.61, 2.77], "N27": [3.64, 9.39, 0.31], "N31": [8.22, 2.54, 3.02], "N32": [10.25, 2.6, 4.77], "N33": [9.1, 2.03, 0.18], "N38": [4.0, 5.42, 3.85], "N41": [4.8, 9.41, 8.28], "N48": [7.36, 0.16, 9.15], "N52": [10.5, 0.78, 1.99], "N53": [6.88, 0.85, 1.03], "N54": [3.13, 4.16, 1.56], "N63": [0.55, 2.78, 10.11], "Si66": [1.0, 10.45, 2.22], "Si67": [3.32, 0.14, 1.28], "Si68": [2.03, 3.28, 2.48], "Si76": [7.45, 1.55, 10.2], "Si85": [9.94, 2.08, 3.08], "Si87": [9.8, 3.58, 0.06], "Si94": [6.78, 9.9, 0.28], "Si100": [-0.03, 1.41, 0.32], "F112": [2.01, 1.98, 1.59]}}], "notes_on_the_results": {"warnings": ["In Si₃N₄, in both HSE06 and r²SCAN, a longer search lowered a few sites of defects in place of N by 2 eV or more, as the network rebonded about them, so these formation energies are the least settled."]}}